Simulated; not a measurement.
{"material": "amorphous MgO on AlGaAs₂", "family": "amorphous insulators on silicon, germanium and other cubic channels", "design": {"channel": "AlGaAs2", "host": "Mg", "guest": null, "share": 0.1, "nitrogen": 0}, "what": "one periodic stack of amorphous MgO and AlGaAs₂(001), with two interfaces", "formula": "Al24Ga24Mg83As40O95", "method": "A stack is periodic, with two abrupt interfaces on AlGaAs₂(001), and has no native oxide, interlayer, hydrogen or fixed charge. Both of the channel's faces end in Al and Ga. The insulator has just enough extra anions to take the electrons of the faces' cut bonds. The channel is an unstrained, ordered cell of eight atoms, and not a random alloy. The insulator was melted and quenched between the faces by the learned potential PET-MAD, with every mass set to 25 u, under restraints that keep the channel whole, its back bonds free of anions, the anions apart and the film unpolarised. Then r²SCAN relaxed it for up to about eight steps at one k-point, with the channel's inner planes held, and lined up the two sides by the potentials at their atoms. The insulator's edges are medians over 6 cells of the glass alone, which PET-MAD quenched and r²SCAN relaxed. They are from PBE0 with 1/ε∞ of exact exchange, in one snapshot of PET-MAD's zero-point and 300 K vibrations. The channel's edges are HSE06's at r²SCAN's lattice, with the valence edge raised as spin–orbit coupling raises r²SCAN's. The code is our DFT code, but for the channel's lattice and spin–orbit shift and the glass's ε∞, which are VASP's.", "check_against_measurements": {"summary": "This method failed its check, against internal photoemission from one group on 12 channels and photoemission from seven groups on silicon. Between channels, a change in the insulator's conduction edge over the channel's valence edge was 0.68 eV off (root mean square), where 0.5 was allowed and predicting no change gives 0.70. A change of insulator was 0.69 eV off for electrons, against 0.64, and 0.87 for holes, against 0.92. Without silica, both were about twice as far off as predicting no change. Against internal photoemission, the conduction edges of insulators other than silica lay 0.5 eV too low on silicon, on average, and 0.5 eV too high on germanium. Barriers for holes were 0.7 eV too high on average, and Al₂O₃'s and HfO₂'s on silicon 0.9 to 2.3 eV too high. Nine of the alloy channels weren't compared, SiGe among them. The channel's gap, which the barrier for electrons subtracts, is unchecked, as are the density, the permittivity and the bonds.", "properties": {}}, "caveats": ["The potential feels no long-range field, and it sets where the ions near the interface end up, and so the interface's dipole. Melting eight pairs again in r²SCAN moved their mean barriers by up to 0.7 eV, and the standard errors leave that out.", "A stack has a gap if r²SCAN gives it over 0.3 eV at its one k-point. The others are averaged in, and the mean is unsound if they are the majority.", "By our own rule, a cell is partly crystallised if its cations' strongest Bragg peak is over half a perfect crystal's. Glassy ones have 0.15 to 0.4 of it, and some lie between.", "The hybrid's gaps of these glasses can miss those of real films by about 2 eV either way. Silica's is 9.9 eV against a measured 8.9 (Afanas'ev and Stesmans, 2000)."], "this_stack": {"electron_barrier_ev": 1.283, "hole_barrier_ev": 2.642, "r2scan_gap_at_one_k_point_ev": 1.993}, "mean_of_all_stacks": {"electron_barrier_ev": 0.803, "hole_barrier_ev": 3.122, "percent_with_a_gap": 100.0}, "partly_crystallised": false, "strongest_bragg_peak_of_the_cations": 0.182, "mean_atom_of_the_channel_faces": {"bonds_to_insulator_anions": 2.0, "bonds_to_insulator_cations": 0.625, "bonds_along_the_face": 0.0, "share_with_under_four_bonds": 0.062}, "largest_force_left_ev_angstrom": 0.051, "quench_ps": 14.1, "structure_from_learned_potential": {"lattice_angstrom": [[11.347, 0.0, 0.0], [0.0, 11.347, 0.0], [0.0, 0.0, 32.512]], "sites_fractional": [["Al", 0.0511, 0.0297, 0.4403], ["Ga", 0.2415, 0.2612, 0.4246], ["Al", 0.0192, 0.5322, 0.4401], ["Ga", 0.2555, 0.7275, 0.4351], ["Al", 0.5404, 0.0583, 0.4643], ["Ga", 0.7419, 0.2117, 0.4208], ["Al", 0.5302, 0.5258, 0.4423], ["Ga", 0.7354, 0.7564, 0.4351], ["As", 0.1113, 0.3921, 0.3894], ["As", 0.3953, 0.129, 0.3996], ["As", 0.1406, 0.8765, 0.3966], ["As", 0.3886, 0.6146, 0.3909], ["As", 0.63, 0.3774, 0.3956], ["As", 0.8966, 0.1079, 0.3897], ["As", 0.6104, 0.8901, 0.3965], ["As", 0.8768, 0.6343, 0.3952], ["Al", 0.0015, 0.2526, 0.3474], ["Ga", 0.2639, 0.0056, 0.3521], ["Al", 0.0054, 0.7561, 0.3507], ["Ga", 0.2522, 0.5019, 0.3475], ["Al", 0.5008, 0.2513, 0.3501], ["Ga", 0.7452, 0.9902, 0.3492], ["Al", 0.5053, 0.756, 0.3497], ["Ga", 0.7561, 0.5039, 0.3498], ["As", 0.1246, 0.125, 0.3054], ["As", 0.3754, 0.375, 0.3054], ["As", 0.1246, 0.625, 0.3054], ["As", 0.3754, 0.875, 0.3054], ["As", 0.6246, 0.125, 0.3054], ["As", 0.8754, 0.375, 0.3054], ["As", 0.6246, 0.625, 0.3054], ["As", 0.8754, 0.875, 0.3054], ["Al", 0.0, 0.0, 0.2618], ["Ga", 0.25, 0.25, 0.2618], ["Al", 0.0, 0.5, 0.2618], ["Ga", 0.25, 0.75, 0.2618], ["Al", 0.5, 0.0, 0.2618], ["Ga", 0.75, 0.25, 0.2618], ["Al", 0.5, 0.5, 0.2618], ["Ga", 0.75, 0.75, 0.2618], ["As", 0.1246, 0.375, 0.2181], ["As", 0.3754, 0.125, 0.2181], ["As", 0.1246, 0.875, 0.2181], ["As", 0.3754, 0.625, 0.2181], ["As", 0.6246, 0.375, 0.2181], ["As", 0.8754, 0.125, 0.2181], ["As", 0.6246, 0.875, 0.2181], ["As", 0.8754, 0.625, 0.2181], ["Al", 0.0, 0.25, 0.1745], ["Ga", 0.25, 0.0, 0.1745], ["Al", 0.0, 0.75, 0.1745], ["Ga", 0.25, 0.5, 0.1745], ["Al", 0.5, 0.25, 0.1745], ["Ga", 0.75, 0.0, 0.1745], ["Al", 0.5, 0.75, 0.1745], ["Ga", 0.75, 0.5, 0.1745], ["As", 0.1246, 0.125, 0.1309], ["As", 0.3754, 0.375, 0.1309], ["As", 0.1246, 0.625, 0.1309], ["As", 0.3754, 0.875, 0.1309], ["As", 0.6246, 0.125, 0.1309], ["As", 0.8754, 0.375, 0.1309], ["As", 0.6246, 0.625, 0.1309], ["As", 0.8754, 0.875, 0.1309], ["Al", 0.9959, 0.0073, 0.0862], ["Ga", 0.2452, 0.2568, 0.0863], ["Al", 0.0005, 0.5027, 0.0867], ["Ga", 0.2478, 0.7544, 0.0864], ["Al", 0.4956, 0.005, 0.0874], ["Ga", 0.7521, 0.2467, 0.0861], ["Al", 0.4991, 0.5015, 0.0874], ["Ga", 0.7488, 0.7531, 0.0882], ["As", 0.125, 0.3891, 0.0396], ["As", 0.3755, 0.1353, 0.0432], ["As", 0.1259, 0.8902, 0.0411], ["As", 0.3865, 0.6411, 0.0444], ["As", 0.6155, 0.3648, 0.0434], ["As", 0.882, 0.136, 0.0379], ["As", 0.6259, 0.8832, 0.0461], ["As", 0.8836, 0.6368, 0.0435], ["Al", 0.0379, 0.2413, 0.9925], ["Ga", 0.2462, 0.0253, 0.9967], ["Al", 0.9677, 0.8046, 0.0008], ["Ga", 0.2734, 0.5119, 0.0013], ["Al", 0.4616, 0.2836, 0.9957], ["Ga", 0.7492, 0.9994, 0.0002], ["Al", 0.5427, 0.7367, 0.0], ["Ga", 0.7402, 0.5058, 0.0112], ["Mg", 0.2073, 0.6619, 0.6366], ["O", 0.5447, 0.3293, 0.8437], ["O", 0.2572, 0.345, 0.4756], ["Mg", 0.7199, 0.4009, 0.5707], ["Mg", 0.8578, 0.713, 0.7064], ["O", 0.7983, 0.6462, 0.6494], ["O", 0.0891, 0.4468, 0.8209], ["Mg", 0.3372, 0.4863, 0.9163], ["Mg", 0.055, 0.8548, 0.6815], ["Mg", 0.8432, 0.2463, 0.6652], ["Mg", 0.7455, 0.0064, 0.6897], ["O", 0.2142, 0.3621, 0.902], ["Mg", 0.8076, 0.4492, 0.7397], ["O", 0.5071, 0.5138, 0.6877], ["Mg", 0.4048, 0.7866, 0.6878], ["O", 0.0632, 0.5623, 0.6396], ["O", 0.763, 0.6009, 0.5461], ["Mg", 0.7592, 0.8231, 0.6396], ["O", 0.283, 0.8797, 0.5539], ["Mg", 0.0645, 0.6293, 0.5189], ["Mg", 0.5444, 0.9163, 0.8314], ["Mg", 0.9613, 0.1005, 0.7463], ["Mg", 0.2829, 0.9526, 0.6135], ["Mg", 0.0196, 0.5945, 0.7917], ["O", 0.8628, 0.4179, 0.8642], ["Mg", 0.7696, 0.5303, 0.4928], ["Mg", 0.4778, 0.6665, 0.7866], ["O", 0.6565, 0.9975, 0.6393], ["O", 0.3409, 0.5602, 0.8607], ["Mg", 0.8151, 0.766, 0.5397], ["O", 0.4114, 0.3629, 0.5605], ["Mg", 0.0307, 0.103, 0.6543], ["Mg", 0.7066, 0.2131, 0.7446], ["O", 0.2664, 0.6089, 0.9538], ["Mg", 0.2242, 0.9666, 0.8847], ["Mg", 0.5073, 0.7641, 0.4941], ["Mg", 0.7265, 0.6772, 0.7921], ["Mg", 0.6948, 0.8357, 0.9257], ["O", 0.138, 0.6192, 0.4571], ["Mg", 0.2714, 0.4518, 0.5804], ["O", 0.8851, 0.6901, 0.8177], ["O", 0.0081, 0.5719, 0.9026], ["Mg", 0.6451, 0.5742, 0.9353], ["O", 0.7894, 0.4737, 0.9572], ["Mg", 0.7262, 0.3331, 0.839], ["Mg", 0.3514, 0.5033, 0.716], ["O", 0.8798, 0.1361, 0.6214], ["Mg", 0.0615, 0.1643, 0.9132], ["Mg", 0.4764, 0.5758, 0.6337], ["O", 0.3445, 0.7068, 0.4819], ["O", 0.2514, 0.8828, 0.7404], ["O", 0.1341, 0.1545, 0.4481], ["Mg", 0.133, 0.6745, 0.9214], ["O", 0.4626, 0.4681, 0.4859], ["O", 0.4628, 0.2419, 0.6537], ["O", 0.3884, 0.5164, 0.7746], ["Mg", 0.5637, 0.3052, 0.9053], ["Mg", 0.0586, 0.3442, 0.7212], ["O", 0.2284, 0.3775, 0.7128], ["Mg", 0.1533, 0.9772, 0.5288], ["Mg", 0.4696, 0.1311, 0.7478], ["Mg", 0.4876, 0.0332, 0.9367], ["O", 0.7203, 0.2393, 0.8948], ["Mg", 0.5491, 0.8926, 0.6082], ["Mg", 0.3308, 0.9307, 0.7911], ["O", 0.0359, 0.2581, 0.5451], ["O", 0.7358, 0.3678, 0.6874], ["Mg", 0.323, 0.7063, 0.5502], ["Mg", 0.556, 0.3484, 0.6893], ["O", 0.543, 0.0313, 0.8781], ["O", 0.0545, 0.0016, 0.897], ["Mg", 0.4004, 0.0191, 0.535], ["O", 0.9474, 0.9838, 0.7938], ["O", 0.6376, 0.6286, 0.46], ["Mg", 0.15, 0.2288, 0.5021], ["Mg", 0.251, 0.5038, 0.8119], ["O", 0.6329, 0.6175, 0.9932], ["O", 0.9711, 0.2753, 0.946], ["O", 0.7609, 0.3635, 0.5129], ["Mg", 0.0968, 0.9217, 0.7686], ["Mg", 0.2842, 0.5249, 0.4839], ["O", 0.1589, 0.1544, 0.9702], ["O", 0.461, 0.0396, 0.7977], ["O", 0.7029, 0.8262, 0.5818], ["O", 0.5066, 0.7544, 0.7351], ["O", 0.4145, 0.8018, 0.8198], ["O", 0.4744, 0.2102, 0.9475], ["O", 0.2633, 0.6432, 0.6953], ["O", 0.859, 0.8944, 0.9772], ["Mg", 0.8978, 0.613, 0.9464], ["Mg", 0.2938, 0.239, 0.9352], ["O", 0.8294, 0.1372, 0.7126], ["Mg", 0.6803, 0.2034, 0.5199], ["Mg", 0.9216, 0.6112, 0.6053], ["Mg", 0.6163, 0.8882, 0.7448], ["O", 0.18, 0.6654, 0.7986], ["Mg", 0.2828, 0.2529, 0.6661], ["O", 0.9806, 0.4899, 0.7385], ["Mg", 0.4858, 0.2308, 0.5933], ["Mg", 0.236, 0.2466, 0.7575], ["O", 0.1863, 0.9694, 0.821], ["O", 0.2007, 0.331, 0.6132], ["O", 0.5079, 0.1686, 0.5015], ["Mg", 0.941, 0.8962, 0.9204], ["Mg", 0.862, 0.5946, 0.8671], ["O", 0.5495, 0.2856, 0.7462], ["Mg", 0.8267, 0.9905, 0.4897], ["O", 0.2556, 0.1249, 0.5322], ["O", 0.8014, 0.3163, 0.7834], ["Mg", 0.0802, 0.575, 0.6988], ["O", 0.2955, 0.1341, 0.8845], ["O", 0.6947, 0.1052, 0.4606], ["O", 0.5231, 0.4722, 0.9144], ["O", 0.0331, 0.7316, 0.7236], ["O", 0.7881, 0.8233, 0.4833], ["Mg", 0.9722, 0.3199, 0.8089], ["O", 0.6073, 0.5021, 0.6013], ["O", 0.3329, 0.5991, 0.6044], ["O", 0.5996, 0.0522, 0.7209], ["O", 0.3327, 0.9587, 0.9543], ["Mg", 0.6185, 0.668, 0.6992], ["Mg", 0.4692, 0.3673, 0.7896], ["O", 0.7662, 0.6788, 0.912], ["O", 0.3527, 0.3822, 0.977], ["Mg", 0.0311, 0.8599, 0.5984], ["O", 0.6528, 0.2428, 0.5799], ["O", 0.9542, 0.5088, 0.4895], ["O", 0.1681, 0.8281, 0.636], ["Mg", 0.8382, 0.8729, 0.8245], ["Mg", 0.4038, 0.3012, 0.5047], ["Mg", 0.5074, 0.5101, 0.8563], ["Mg", 0.5042, 0.0691, 0.6617], ["O", 0.8021, 0.9246, 0.884], ["O", 0.0619, 0.2296, 0.7655], ["O", 0.6601, 0.006, 0.9523], ["O", 0.5237, 0.7804, 0.9482], ["Mg", 0.4348, 0.148, 0.8439], ["O", 0.457, 0.0426, 0.5913], ["Mg", 0.3498, 0.7845, 0.9407], ["Mg", 0.0417, 0.3897, 0.6256], ["Mg", 0.4978, 0.5064, 0.5462], ["O", 0.0447, 0.2227, 0.856], ["O", 0.8795, 0.4326, 0.5977], ["Mg", 0.9414, 0.1213, 0.5645], ["Mg", 0.7409, 0.4884, 0.6445], ["O", 0.2106, 0.5603, 0.537], ["O", 0.6058, 0.5879, 0.8184], ["O", 0.7363, 0.8371, 0.7033], ["O", 0.499, 0.6792, 0.5463], ["Mg", 0.6393, 0.6687, 0.5824], ["Mg", 0.2503, 0.0102, 0.6962], ["Mg", 0.8349, 0.344, 0.9202], ["Mg", 0.2099, 0.722, 0.7445], ["O", 0.0086, 0.2804, 0.6704], ["Mg", 0.2839, 0.7206, 0.845], ["O", 0.5414, 0.7358, 0.6437], ["O", 0.7937, 0.0782, 0.5388], ["Mg", 0.1772, 0.1766, 0.5855], ["Mg", 0.2154, 0.2614, 0.8519], ["O", 0.0105, 0.7527, 0.9528], ["O", 0.4972, 0.9345, 0.4912], ["O", 0.388, 0.939, 0.6638], ["O", 0.9802, 0.7273, 0.5608], ["Mg", 0.0422, 0.0548, 0.8378], ["Mg", 0.9273, 0.3834, 0.5338], ["Mg", 0.728, 0.0909, 0.5958], ["O", 0.0696, 0.0177, 0.5785], ["O", 0.9233, 0.8674, 0.6452], ["Mg", 0.7063, 0.0688, 0.8965], ["O", 0.2366, 0.7936, 0.8959], ["O", 0.3257, 0.278, 0.8073], ["O", 0.0667, 0.0082, 0.7095], ["O", 0.7472, 0.6095, 0.737], ["O", 0.2066, 0.1009, 0.6415], ["Mg", 0.054, 0.421, 0.8804], ["O", 0.0072, 0.9864, 0.4888], ["O", 0.6805, 0.8512, 0.7999], ["O", 0.3204, 0.1467, 0.7206]]}, "structure_after_r2scan": {"lattice_angstrom": [[11.347, 0.0, 0.0], [0.0, 11.347, 0.0], [0.0, 0.0, 32.512]], "sites_fractional": [["Al", 0.0442, 0.0217, 0.4394], ["Ga", 0.234, 0.2536, 0.4252], ["Al", 0.0093, 0.5237, 0.4406], ["Ga", 0.2476, 0.7178, 0.4363], ["Al", 0.5268, 0.0434, 0.4622], ["Ga", 0.733, 0.2068, 0.4217], ["Al", 0.5242, 0.5162, 0.4429], ["Ga", 0.728, 0.7448, 0.4356], ["As", 0.1086, 0.3882, 0.3897], ["As", 0.3888, 0.1255, 0.3991], ["As", 0.1383, 0.8702, 0.3967], ["As", 0.3849, 0.6112, 0.3915], ["As", 0.6262, 0.3736, 0.3953], ["As", 0.8902, 0.1067, 0.3901], ["As", 0.6078, 0.8828, 0.3963], ["As", 0.8724, 0.63, 0.3951], ["Al", 0.9986, 0.2499, 0.3477], ["Ga", 0.2603, 0.0023, 0.3522], ["Al", 0.0026, 0.7529, 0.3511], ["Ga", 0.2497, 0.4993, 0.3479], ["Al", 0.4972, 0.2481, 0.3502], ["Ga", 0.7419, 0.9874, 0.3497], ["Al", 0.5015, 0.7519, 0.3499], ["Ga", 0.7535, 0.5009, 0.3499], ["As", 0.1246, 0.125, 0.3054], ["As", 0.3754, 0.375, 0.3054], ["As", 0.1246, 0.625, 0.3054], ["As", 0.3754, 0.875, 0.3054], ["As", 0.6246, 0.125, 0.3054], ["As", 0.8754, 0.375, 0.3054], ["As", 0.6246, 0.625, 0.3054], ["As", 0.8754, 0.875, 0.3054], ["Al", 0.0, 0.0, 0.2618], ["Ga", 0.25, 0.25, 0.2618], ["Al", 0.0, 0.5, 0.2618], ["Ga", 0.25, 0.75, 0.2618], ["Al", 0.5, 0.0, 0.2618], ["Ga", 0.75, 0.25, 0.2618], ["Al", 0.5, 0.5, 0.2618], ["Ga", 0.75, 0.75, 0.2618], ["As", 0.1246, 0.375, 0.2181], ["As", 0.3754, 0.125, 0.2181], ["As", 0.1246, 0.875, 0.2181], ["As", 0.3754, 0.625, 0.2181], ["As", 0.6246, 0.375, 0.2181], ["As", 0.8754, 0.125, 0.2181], ["As", 0.6246, 0.875, 0.2181], ["As", 0.8754, 0.625, 0.2181], ["Al", 0.0, 0.25, 0.1745], ["Ga", 0.25, 0.0, 0.1745], ["Al", 0.0, 0.75, 0.1745], ["Ga", 0.25, 0.5, 0.1745], ["Al", 0.5, 0.25, 0.1745], ["Ga", 0.75, 0.0, 0.1745], ["Al", 0.5, 0.75, 0.1745], ["Ga", 0.75, 0.5, 0.1745], ["As", 0.1246, 0.125, 0.1309], ["As", 0.3754, 0.375, 0.1309], ["As", 0.1246, 0.625, 0.1309], ["As", 0.3754, 0.875, 0.1309], ["As", 0.6246, 0.125, 0.1309], ["As", 0.8754, 0.375, 0.1309], ["As", 0.6246, 0.625, 0.1309], ["As", 0.8754, 0.875, 0.1309], ["Al", 0.9948, 0.0061, 0.0856], ["Ga", 0.2445, 0.2555, 0.0863], ["Al", 0.0002, 0.5012, 0.0865], ["Ga", 0.2474, 0.7534, 0.0866], ["Al", 0.4959, 0.0037, 0.0869], ["Ga", 0.7512, 0.246, 0.0859], ["Al", 0.4987, 0.5005, 0.0869], ["Ga", 0.7477, 0.7524, 0.0883], ["As", 0.1196, 0.3815, 0.0393], ["As", 0.3705, 0.13, 0.0432], ["As", 0.1216, 0.8823, 0.0416], ["As", 0.3812, 0.6361, 0.0439], ["As", 0.6093, 0.3584, 0.0431], ["As", 0.8762, 0.1319, 0.0376], ["As", 0.6207, 0.8759, 0.0454], ["As", 0.8785, 0.6319, 0.0439], ["Al", 0.0307, 0.2329, 0.992], ["Ga", 0.2395, 0.0161, 0.9976], ["Al", 0.9644, 0.7948, 0.0007], ["Ga", 0.2671, 0.503, 0.0018], ["Al", 0.4538, 0.2755, 0.9947], ["Ga", 0.7451, 0.9901, 0.9995], ["Al", 0.5362, 0.7279, 0.9992], ["Ga", 0.7353, 0.4994, 0.0115], ["Mg", 0.1944, 0.6463, 0.6363], ["O", 0.5298, 0.3123, 0.8439], ["O", 0.2486, 0.3325, 0.4765], ["Mg", 0.7046, 0.3592, 0.5756], ["Mg", 0.8357, 0.6882, 0.7091], ["O", 0.8118, 0.6348, 0.649], ["O", 0.0739, 0.4268, 0.8206], ["Mg", 0.3233, 0.4708, 0.9169], ["Mg", 0.0289, 0.8385, 0.6828], ["Mg", 0.8288, 0.2308, 0.6638], ["Mg", 0.7347, 0.989, 0.6892], ["O", 0.2022, 0.3448, 0.9019], ["Mg", 0.7889, 0.4264, 0.7383], ["O", 0.4852, 0.497, 0.6868], ["Mg", 0.3593, 0.7763, 0.6993], ["O", 0.0543, 0.541, 0.6345], ["O", 0.7725, 0.6031, 0.5495], ["Mg", 0.7507, 0.8063, 0.6404], ["O", 0.2633, 0.8588, 0.5543], ["Mg", 0.0586, 0.6216, 0.5187], ["Mg", 0.5298, 0.8967, 0.8313], ["Mg", 0.9466, 0.0839, 0.7456], ["Mg", 0.2736, 0.9331, 0.6136], ["Mg", 0.0005, 0.571, 0.7915], ["O", 0.8472, 0.4034, 0.8646], ["Mg", 0.7586, 0.5248, 0.4977], ["Mg", 0.4585, 0.6466, 0.7866], ["O", 0.6366, 0.9821, 0.6413], ["O", 0.3249, 0.543, 0.861], ["Mg", 0.8121, 0.7686, 0.5403], ["O", 0.4021, 0.3477, 0.5606], ["Mg", 0.002, 0.0677, 0.649], ["Mg", 0.6901, 0.1881, 0.745], ["O", 0.2562, 0.5976, 0.9541], ["Mg", 0.2113, 0.9509, 0.8836], ["Mg", 0.4981, 0.75, 0.4949], ["Mg", 0.7075, 0.656, 0.7919], ["Mg", 0.6765, 0.8201, 0.922], ["O", 0.128, 0.6113, 0.4573], ["Mg", 0.2613, 0.4358, 0.5813], ["O", 0.8676, 0.6689, 0.8162], ["O", 0.9976, 0.5578, 0.9018], ["Mg", 0.636, 0.5571, 0.9355], ["O", 0.7814, 0.461, 0.9577], ["Mg", 0.7123, 0.3181, 0.8386], ["Mg", 0.3298, 0.483, 0.715], ["O", 0.8555, 0.1265, 0.6179], ["Mg", 0.0539, 0.1494, 0.9133], ["Mg", 0.4709, 0.5608, 0.632], ["O", 0.336, 0.6912, 0.4829], ["O", 0.2397, 0.8536, 0.7398], ["O", 0.1249, 0.1475, 0.4468], ["Mg", 0.122, 0.6602, 0.9213], ["O", 0.4558, 0.4549, 0.4856], ["O", 0.4471, 0.2214, 0.6543], ["O", 0.3682, 0.4978, 0.7739], ["Mg", 0.552, 0.2887, 0.9048], ["Mg", 0.0456, 0.3231, 0.7196], ["O", 0.217, 0.3496, 0.712], ["Mg", 0.1344, 0.9589, 0.5297], ["Mg", 0.456, 0.114, 0.7494], ["Mg", 0.4797, 0.017, 0.9376], ["O", 0.7082, 0.223, 0.8949], ["Mg", 0.5297, 0.8717, 0.614], ["Mg", 0.3181, 0.9107, 0.7905], ["O", 0.0202, 0.2462, 0.5435], ["O", 0.7218, 0.3558, 0.6844], ["Mg", 0.314, 0.6883, 0.5507], ["Mg", 0.5417, 0.3332, 0.6883], ["O", 0.5319, 0.0105, 0.8787], ["O", 0.0435, 0.9864, 0.8974], ["Mg", 0.3834, 0.9983, 0.5342], ["O", 0.933, 0.9669, 0.7941], ["O", 0.6302, 0.6196, 0.4614], ["Mg", 0.1396, 0.215, 0.5023], ["Mg", 0.2335, 0.4886, 0.812], ["O", 0.6283, 0.6103, 0.9927], ["O", 0.9636, 0.2641, 0.9452], ["O", 0.7414, 0.3542, 0.5157], ["Mg", 0.0851, 0.9106, 0.7687], ["Mg", 0.2755, 0.5108, 0.4844], ["O", 0.1505, 0.1434, 0.971], ["O", 0.4474, 0.0196, 0.7985], ["O", 0.6975, 0.8247, 0.5819], ["O", 0.4891, 0.738, 0.7357], ["O", 0.3991, 0.7827, 0.8202], ["O", 0.464, 0.1964, 0.9476], ["O", 0.238, 0.6232, 0.6966], ["O", 0.8631, 0.8934, 0.9788], ["Mg", 0.8877, 0.6006, 0.9457], ["Mg", 0.2841, 0.2232, 0.935], ["O", 0.8157, 0.1225, 0.7116], ["Mg", 0.6629, 0.1846, 0.5188], ["Mg", 0.9102, 0.5931, 0.5989], ["Mg", 0.6043, 0.8689, 0.7444], ["O", 0.1582, 0.6481, 0.8001], ["Mg", 0.2661, 0.231, 0.6655], ["O", 0.9632, 0.4693, 0.7366], ["Mg", 0.4657, 0.2055, 0.5938], ["Mg", 0.2232, 0.2227, 0.7566], ["O", 0.1736, 0.9539, 0.8202], ["O", 0.1903, 0.3094, 0.612], ["O", 0.4932, 0.1531, 0.4991], ["Mg", 0.9286, 0.8824, 0.9204], ["Mg", 0.8496, 0.5787, 0.8669], ["O", 0.5367, 0.269, 0.7457], ["Mg", 0.8174, 0.9814, 0.4859], ["O", 0.2387, 0.104, 0.532], ["O", 0.7867, 0.2949, 0.7834], ["Mg", 0.0505, 0.5582, 0.6939], ["O", 0.282, 0.1171, 0.8848], ["O", 0.6811, 0.0941, 0.4582], ["O", 0.5124, 0.4562, 0.9148], ["O", 0.0086, 0.7101, 0.7225], ["O", 0.782, 0.8137, 0.4827], ["Mg", 0.9595, 0.2988, 0.8081], ["O", 0.6042, 0.4845, 0.5997], ["O", 0.3237, 0.5856, 0.6052], ["O", 0.5888, 0.035, 0.7233], ["O", 0.3258, 0.9446, 0.9565], ["Mg", 0.5912, 0.6461, 0.6995], ["Mg", 0.4541, 0.3508, 0.7889], ["O", 0.7542, 0.6645, 0.9114], ["O", 0.3444, 0.3732, 0.9769], ["Mg", 0.0194, 0.8494, 0.6], ["O", 0.6298, 0.2088, 0.5783], ["O", 0.9424, 0.4986, 0.4895], ["O", 0.1495, 0.8126, 0.6393], ["Mg", 0.8238, 0.8536, 0.8233], ["Mg", 0.397, 0.29, 0.5043], ["Mg", 0.4911, 0.4918, 0.8568], ["Mg", 0.4882, 0.0506, 0.6653], ["O", 0.791, 0.9079, 0.883], ["O", 0.0489, 0.2104, 0.7651], ["O", 0.654, 0.9907, 0.9519], ["O", 0.5127, 0.7693, 0.9475], ["Mg", 0.4201, 0.1297, 0.8438], ["O", 0.4342, 0.0188, 0.5914], ["Mg", 0.3376, 0.7709, 0.9417], ["Mg", 0.0295, 0.3667, 0.6235], ["Mg", 0.4951, 0.4877, 0.5467], ["O", 0.0312, 0.2052, 0.856], ["O", 0.865, 0.4121, 0.5972], ["Mg", 0.9232, 0.1118, 0.5627], ["Mg", 0.7398, 0.4809, 0.643], ["O", 0.2006, 0.5439, 0.5372], ["O", 0.5867, 0.5676, 0.8179], ["O", 0.7271, 0.8202, 0.7042], ["O", 0.493, 0.6617, 0.5464], ["Mg", 0.6355, 0.6607, 0.5823], ["Mg", 0.2292, 0.9897, 0.6947], ["Mg", 0.8226, 0.3288, 0.9204], ["Mg", 0.1752, 0.6979, 0.7451], ["O", 0.9956, 0.2589, 0.6685], ["Mg", 0.2676, 0.7039, 0.8454], ["O", 0.5598, 0.7087, 0.6402], ["O", 0.7807, 0.0622, 0.5355], ["Mg", 0.1632, 0.1547, 0.5858], ["Mg", 0.2026, 0.2445, 0.8511], ["O", 0.9998, 0.7384, 0.9528], ["O", 0.482, 0.9196, 0.4893], ["O", 0.3789, 0.9099, 0.6637], ["O", 0.979, 0.7239, 0.5601], ["Mg", 0.027, 0.0372, 0.8383], ["Mg", 0.9111, 0.3722, 0.534], ["Mg", 0.7104, 0.0563, 0.5934], ["O", 0.05, 0.0074, 0.5789], ["O", 0.9085, 0.8894, 0.6453], ["Mg", 0.6958, 0.0528, 0.8957], ["O", 0.2254, 0.7802, 0.8964], ["O", 0.3147, 0.2532, 0.8065], ["O", 0.0541, 0.9859, 0.7124], ["O", 0.7227, 0.5857, 0.7365], ["O", 0.1904, 0.077, 0.6416], ["Mg", 0.0399, 0.4038, 0.8804], ["O", 0.9979, 0.9759, 0.4872], ["O", 0.6653, 0.8305, 0.8], ["O", 0.3081, 0.117, 0.7212]]}, "definitions": "The barrier for holes is the channel's valence edge less the insulator's, and that for electrons is the insulator's conduction edge less the channel's. By our own rule, the glass's valence edge passes over one filled level for every 20 anions, which in oxides usually puts it 0.2 to 0.7 eV under the highest, and with nitrogen can put it further. Its conduction edge passes over up to as many empty levels that are spread over fewer than ten atoms.", "run_times": ["r²SCAN and HSE06 on the channel's crystal in our DFT code (8 atoms): 41 s on 16 vCPUs (AMD EPYC).", "melt, quench and vibrations of the glass with PET-MAD, 6 runs (132 atoms): 2,167 to 2,276 s each on 4 vCPUs (AMD EPYC).", "r²SCAN relaxation of the glass in our DFT code, 6 runs (132 atoms): 111 to 925 s each on 16 vCPUs (AMD EPYC, Intel Xeon).", "levels of the glass in our DFT code, once with HSE06 and twice with dielectric-dependent PBE0, 6 runs (132 atoms): 323 to 548 s each on 16 vCPUs (AMD EPYC).", "melt and quench of the insulator on the channel with PET-MAD, 10 runs (266 atoms): 549 to 1,612 s each on 16 vCPUs (AMD EPYC, Intel Xeon).", "r²SCAN relaxation of the stack in our DFT code, 10 runs (266 atoms): 168 to 747 s each on 16 vCPUs (AMD EPYC, Intel Xeon)."]}